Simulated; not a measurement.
{"formula": "Ta2RhC", "space_group": "R-3m", "property": "relaxed structure and formation energy", "method": {"name": "r²SCAN", "program": "dft", "known_error": "On alloys and other crystals with few anions or none in our tests, it missed measured formation enthalpies by 0.05 eV per atom and volumes by 1.5% on average. Its competing phases and elements may have used any of our builds. Put on one zero, their energies agreed within 0.13 meV per atom in nine of ten, but about one magnetic run in fifty ended in another state."}, "notes": ["A learned potential took the relaxation's first steps, and DFT finished it. No distortion of lower symmetry was looked for, except any that an order of spins or orbitals brings, so the crystal may be unstable against one.", "The values with spin–orbit coupling rest on a further run, with no atom moved. All the others leave it out.", "The hull is built from a list of measured and predicted phases of these elements, in the same method. Most of those were relaxed by a learned potential and then loosely by DFT, which in a few left the potential's cell as it was.", "In our tests the cohesive energies of 22 transition metals missed by 0.4 eV per atom on average, and a compound carries its elements' errors in proportion.", "The states at the Fermi level are averaged over about 0.1 eV.", "The formation energy is relative to bcc Ta, fcc Rh and graphite.", "Our list of phases has no other structure of this formula, so none was compared."], "structure": {"cell": {"a": 3.067, "c": 20.349}, "sites": [["Ta", "6c", 0, 0, 0.2283], ["Rh", "3a", 0, 0, 0], ["C", "3b", 0, 0, 0.5]], "relaxed_in": "r²SCAN", "before_relaxation": {"source": "a calculated one from the Alexandria database", "space_group": "R-3m", "cell": {"a": 3.081, "c": 20.559}, "sites": [["Ta", "6c", 0, 0, 0.2278], ["Rh", "3a", 0, 0, 0], ["C", "3b", 0, 0, 0.5]]}}, "values": {"formation_energy_eV_per_atom": -0.573, "energy_above_hull_meV_per_atom": 114, "cohesive_energy_eV_per_atom": 7.82, "band_gap_eV": 0.0, "states_at_fermi_level_per_eV_per_atom": 0.43, "unenhanced_sommerfeld_coefficient_mJ_per_K2_per_mol_of_atoms": 1.02, "density_g_per_cm3": 14.33, "volume_Å3_per_atom": 13.81, "magnetic_order": "none", "formation_energy_with_spin_orbit_eV_per_atom": -0.58, "band_gap_with_spin_orbit_eV": 0.0, "states_at_fermi_level_with_spin_orbit_per_eV_per_atom": 0.42, "dimensions_of_bonding": 3, "is_polar": false, "nearest_neighbours_Å": {"Ta–C": 2.17, "Ta–Rh": 2.77}, "neighbours": {"Ta": "3 C at 2.17 Å, 3 Rh at 2.77 Å and 9 Ta at 3.07 Å", "Rh": "6 Ta at 2.77 Å and 6 Rh at 3.07 Å [cuboctahedron]", "C": "6 Ta at 2.17 Å [CTa₆ octahedron]"}, "lowest_mixture_of_other_formulas": [{"formula": "Ta2C", "space_group": "P-3m1", "share_of_atoms": 0.375, "formation_energy_eV_per_atom": -0.698, "structure_is_from": "the Materials Project"}, {"formula": "TaRh3", "space_group": "Pm-3m", "share_of_atoms": 0.333, "formation_energy_eV_per_atom": -0.649, "structure_is_from": "the Materials Project"}, {"formula": "Ta4C3", "space_group": "R-3m", "share_of_atoms": 0.292, "formation_energy_eV_per_atom": -0.715, "structure_is_from": "our own calculations"}], "energy_above_that_mixture_meV_per_atom": 114}, "notes_on_the_results": {"notes": ["Through its 3 C, Ta shares edges with 3 Ta, and corners with 9 Ta (Ta–C–Ta 90 to 180°). That count leaves out Rh.", "No lower state came from starting with parallel or opposed spins."]}, "run_times": {"relaxation_and_ground_state": ["The learned potential PET-MAD, first guess at the structure, which DFT may not use (4 atoms): 13 s on 4 vCPUs (AMD EPYC).", "r²SCAN single point, 7 runs: from 5 s (4 atoms, 722 k-points, spin-polarised, light settings) to 17 s (8 atoms, 361 k-points, spin-polarised, light settings) on 4 vCPUs, summing to 69 s.", "r²SCAN single point, 2 runs (8 atoms, 392 k-points, spin-polarised, light settings): 13 to 19 s each on 16 vCPUs (Intel Xeon).", "r²SCAN relaxation (4 atoms, 722 k-points, 6 steps): 14 s on 4 vCPUs (Intel Xeon).", "r²SCAN relaxation (4 atoms, 4,624 k-points, 5 steps): 19 s on 16 vCPUs (Intel Xeon).", "r²SCAN single point with band energies (4 atoms, 1,024 k-points, bands at 438 k-points): 15 s on 4 vCPUs (Intel Xeon).", "r²SCAN single point with density of states (4 atoms, 2,700 k-points): 15 s on 4 vCPUs (Intel Xeon).", "r²SCAN+SOC single point with density of states (4 atoms, 2,700 k-points): 21 s on 16 vCPUs (Intel Xeon).", "Together these used 28 vCPU-minutes."]}}